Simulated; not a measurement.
{"formula": "Ni2HfSn", "space_group": "Fm-3m", "property": "relaxed structure and ground state", "method": {"name": "AM05", "program": "VASP 6.6.1", "in_general": "The crystal is relaxed with density functional theory in VASP, a plane-wave PAW code, using AM05, a GGA functional, with spin. DFT starts from a learned potential's guess (PET-MAD or PET-OMat) where that lies near the starting structure, and from the starting structure too where the guess goes far. A few collinear magnetic orders are tried wherever a moment survives, and the relaxation keeps the starting symmetry unless such an order lowers it. All this is at 0 K, for perfectly ordered crystals, without zero-point energy, spin–orbit coupling, a Hubbard U or long-range dispersion forces. VASP gives the energies, forces and stresses, and our own optimiser moves the atoms and the cell, with the stress corrected for the finite cutoff."}, "values": {"volume_Å3_per_atom": 14.83, "density_g_per_cm3": 11.61, "formation_energy_eV_per_atom": -0.546, "band_gap_eV": 0.0, "magnetic_order": "none"}, "structure": {"cell": {"a": 6.19}, "sites": [["Ni", "8c", 0.25, 0.25, 0.25], ["Hf", "4a", 0, 0, 0], ["Sn", "4b", 0.5, 0.5, 0.5]], "relaxed_in": "AM05", "starting_structure": "a measured one from the Crystallography Open Database", "before_relaxation": {"space_group": "Fm-3m", "cell": {"a": 6.24}, "sites": [["Ni", "8c", 0.25, 0.25, 0.25], ["Hf", "4a", 0, 0, 0], ["Sn", "4b", 0.5, 0.5, 0.5]]}}, "measured": ["Measured at an unlisted temperature: a = 6.240 Å (Journal of Magnetism and Magnetic Materials 30, 374, 1983; COD 1523151). The relaxed volume is 2.4% smaller."], "notes_on_the_results": {"notes": ["Relaxed Ni₂HfSn: space group Fm-3m, 4 atoms in the primitive cell, 14.83 Å³ per atom, 11.61 g/cm³", "Neighbours: Ni has 4 Hf at 2.68 Å, 4 Sn at 2.68 Å and 6 Ni at 3.10 Å. Hf has 8 Ni at 2.68 Å and 6 Sn at 3.10 Å. Sn has 8 Ni at 2.68 Å and 6 Hf at 3.10 Å.", "Formation energy: −0.546 eV per atom, from ferromagnetic fcc Ni (space group Fm-3m), hcp Hf (space group P6_3/mmc) and grey Sn (space group Fd-3m).", "Magnetism: no moments. No lower state came from starting with parallel spins.", "Band gap (AM05): none, so it is a metal. The density of states at the Fermi level, averaged over about 0.1 eV, is 0.50 per eV per atom."]}, "run_times": {"this_calculation": ["VASP, AM05 single point, 3 runs (4 atoms, light settings): from 19 s (4×4×4 k-mesh, spin-polarised) to 35 s (7×7×7 k-mesh, spin-polarised) on 16 vCPUs, summing to 76 s.", "The learned potential PET-OMat, finite-difference Hessian to precondition DFT's relaxation, 2 runs (4 atoms): 8 to 10 s each on 4 vCPUs (AMD EPYC).", "VASP, AM05 relaxation, 2 runs (4 atoms): 49 s (7×7×7 k-mesh, 2 steps) and 77 s (12×12×12 k-mesh, 4 steps) on 16 vCPUs (AMD EPYC).", "VASP, AM05 single point with band energies (4 atoms, 9×9×9 k-mesh, bands at 72 k-points): 25 s on 16 vCPUs (Intel Xeon).", "Together these used 62 vCPU-minutes."]}}